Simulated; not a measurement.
{"formula": "C6H10Cl6N4Sn", "space_group": "P2_1/c", "property": "electric field gradients and quadrupole couplings", "method": {"name": "r²SCAN+rVV10", "program": "dft", "known_error": "In our tests on 74 crystals, 83 quadrupole couplings of various elements lay typically 10% from the measured ones, and within 25% four times in five, though small ones can be far off."}, "notes": ["The gradients are for atoms at rest. Vzz is the tensor's principal value of largest size. A coupling is the size of eQVzz/h, for the isotope's tabulated quadrupole moment Q (Stone, IAEA, INDC(NDS)-0833, 2021). A site's number counts its element's sites in the structure's order.", "Spin–orbit coupling is left out, which can move the gradients at and beside Sn. In our tests it moved some heavy elements' by next to nothing, and Bi's in Bi₂Se₃ by over half.", "Our tests had no ²H, and no ¹⁴N in a molecule. Where water or a CH₃, NH₃ or NH₄ group turns, a measured coupling is an average, and can be far smaller.", "The remaining notes are on the crystal's structure and ground state.", "In a crystal of molecules, the gap in r²SCAN+rVV10 was typically 35 to 45% narrower than by G₀W₀ in our tests."], "values": {"sites": {"Sn": {"Vzz_1e21_V_per_m2": 2.8, "asymmetry": 0.28}, "C1": {"Vzz_1e21_V_per_m2": -2.32, "asymmetry": 0.18}, "C2": {"Vzz_1e21_V_per_m2": -2.68, "asymmetry": 0.35}, "C3": {"Vzz_1e21_V_per_m2": -2.74, "asymmetry": 0.34}, "N1": {"Vzz_1e21_V_per_m2": -3.63, "asymmetry": 0.54, "isotope": "14N", "quadrupole_coupling_size_MHz": 1.79, "highest_NQR_line_MHz": 1.59}, "N2": {"Vzz_1e21_V_per_m2": -3.63, "asymmetry": 0.52, "isotope": "14N", "quadrupole_coupling_size_MHz": 1.79, "highest_NQR_line_MHz": 1.58}, "H1": {"Vzz_1e21_V_per_m2": 3.31, "asymmetry": 0.14, "isotope": "2H", "quadrupole_coupling_size_MHz": 0.228, "highest_NQR_line_MHz": 0.179}, "H2": {"Vzz_1e21_V_per_m2": 2.87, "asymmetry": 0.09, "isotope": "2H", "quadrupole_coupling_size_MHz": 0.199, "highest_NQR_line_MHz": 0.153}, "H3": {"Vzz_1e21_V_per_m2": 2.72, "asymmetry": 0.09, "isotope": "2H", "quadrupole_coupling_size_MHz": 0.188, "highest_NQR_line_MHz": 0.145}, "H4": {"Vzz_1e21_V_per_m2": 3.27, "asymmetry": 0.11, "isotope": "2H", "quadrupole_coupling_size_MHz": 0.226, "highest_NQR_line_MHz": 0.176}, "H5": {"Vzz_1e21_V_per_m2": 2.87, "asymmetry": 0.08, "isotope": "2H", "quadrupole_coupling_size_MHz": 0.198, "highest_NQR_line_MHz": 0.153}, "Cl1": {"Vzz_1e21_V_per_m2": 16.8, "asymmetry": 0.07, "Vzz_axis": "towards a neighbouring Sn", "isotope": "35Cl", "quadrupole_coupling_size_MHz": 33.2, "highest_NQR_line_MHz": 16.6}, "Cl2": {"Vzz_1e21_V_per_m2": 16.2, "asymmetry": 0.07, "Vzz_axis": "towards a neighbouring Sn", "isotope": "35Cl", "quadrupole_coupling_size_MHz": 32.1, "highest_NQR_line_MHz": 16.1}, "Cl3": {"Vzz_1e21_V_per_m2": 17.4, "asymmetry": 0.17, "Vzz_axis": "towards a neighbouring Sn", "isotope": "35Cl", "quadrupole_coupling_size_MHz": 34.4, "highest_NQR_line_MHz": 17.3}}}, "structure": {"cell": {"a": 7.445, "b": 8.025, "c": 12.134, "beta": 98}, "sites": [["Sn", "2a", 0, 0, 0], ["C", "4e", 0.3768, 0.1611, 0.352], ["C", "4e", 0.4152, 0.6119, 0.8645], ["C", "4e", 0.4178, 0.04, 0.6258], ["N", "4e", 0.2914, 0.0158, 0.3514], ["N", "4e", 0.4463, 0.6291, 0.1342], ["H", "4e", 0.1544, 0.0034, 0.3362], ["H", "4e", 0.2838, 0.0933, 0.6118], ["H", "4e", 0.3137, 0.2175, 0.844], ["H", "4e", 0.3479, 0.718, 0.1238], ["H", "4e", 0.3739, 0.7404, 0.867], ["Cl", "4e", 0.0262, 0.699, 0.0213], ["Cl", "4e", 0.0973, 0.526, 0.3137], ["Cl", "4e", 0.3181, 0.0268, 0.0807]], "relaxed_in": "r²SCAN+rVV10", "starting_structure": "a measured one from the Crystallography Open Database"}, "ground_state": {"method": "r²SCAN+rVV10", "program": "dft", "energy_above_hull_meV_per_atom": 141, "magnetic_order": "none"}, "notes_on_the_results": {"notes": ["By Löwdin's projections, Cl1's p orbital along the axis of Vzz holds 1.63 electrons, and the two across it 1.94 each on average; Cl2's p orbital along the axis of Vzz holds 1.65 electrons, and the two across it 1.94 each on average; Cl3's p orbital along the axis of Vzz holds 1.63 electrons, and the two across it 1.94 each on average. These counts move charge from anions to cations, so they compare only between sites with like neighbours, and to about 0.03 electron. In our tests such counts followed large changes of a gradient, but not always those of about 10%."]}, "run_times": {"this_property": ["r²SCAN+rVV10 single point with electric field gradients (54 atoms, 60 k-points): 23 s on 16 vCPUs (AMD EPYC).", "r²SCAN+rVV10 single point (54 atoms, 60 k-points): 20 s on 16 vCPUs (AMD EPYC).", "Together these used 11 vCPU-minutes."]}}